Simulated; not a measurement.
{"formula": "MgTi5O10", "space_group": "P2_1/m", "property": "surface energy and work function", "of": {"face": "(0 1 0)", "terminations": ["MgTiO2, with 2 O at 1.35 Å beneath it as cut", "2 O, with Ti2O2 at 0.49 Å beneath it as cut"]}, "method": {"name": "r²SCAN on a slab", "program": "dft", "known_error": "In our r²SCAN tests on four faces of Fe and Ni, work functions were 0.25 to 1.0 eV too low, and Fe's mean surface energy matched measurement; other magnets' are untested."}, "notes": ["The slab was started in the crystal's magnetic order, and no other was tried at the face.", "The surface stress is rough: in our test on one face of a metal, it went from 0.8 to 1.9 N/m with the mesh and the thickness.", "The moments are sizes, for each element's outermost atoms, however deep those lie. Each is within a sphere whose radius is about 0.4 of its atom's shortest bond, so a change in that bond at the face changes the value by that alone.", "The cut breaks 10.9 Ti–O (1.94 to 2.13 Å) and 5.4 Mg–O (2.00 to 2.16 Å) bonds per nm², for the two new faces together.", "The slab's two sides differ, so its energy and stress are their means, and any pair of numbers is in the order of the terminations.", "The slab's atoms weren't shaken in DFT, so any distortion that orders the orbitals at the face may have been missed. In our tests with a U on six faces whose ions have a choice of orbitals, shaking lowered two surface energies, by 12 and 23%.", "The slab is bare and stoichiometric. A learned potential (PET-OMat) chose its cut and starting positions, from which r²SCAN relaxed it, with its middle held. A reconstruction may have been missed, and no other thickness was tried.", "The remaining notes are on the crystal's structure and ground state.", "Without a U, r²SCAN can turn an insulating oxide or halide with moments into a metal.", "r²SCAN can give a metal moments that are too large, or that the real one lacks, and can choose the wrong order."], "caution": "Some of these results are doubtful; see the notes after them.", "structure": {"cell": {"a": 5.221, "b": 9.99, "c": 7.477, "beta": 109.5}, "sites": [["Mg", "2e", 0.0399, 0.25, 0.1534], ["Ti", "2e", 0.5434, 0.25, 0.6545], ["Ti", "4f", 0.0465, 0.0622, 0.8208], ["Ti", "4f", 0.4546, 0.565, 0.6835], ["O", "2e", 0.4165, 0.25, 0.3697], ["O", "2e", 0.9089, 0.25, 0.8572], ["O", "4f", 0.1831, 0.6117, 0.7722], ["O", "4f", 0.2182, 0.067, 0.0953], ["O", "4f", 0.2858, 0.5687, 0.4056], ["O", "4f", 0.3222, 0.118, 0.7264]], "relaxed_in": "r²SCAN", "starting_structure": "a calculated one from the Materials Project", "slab": {"atoms": 64, "thickness_A": 20.0, "surface_cell": {"a": 5.22, "b": 7.48, "gamma": 109.5}}}, "values": {"mean_surface_energy_J_per_m2": 1.14, "work_function_eV": [2.24, 3.98], "mean_tensile_surface_stress_averaged_over_directions_N_per_m": 0.3, "outer_atoms_move_out_from_slab_middle_A": [{"Mg": -0.22, "Ti": -0.31, "O": {"least": -0.13, "greatest": -0.02}}, {"O": -0.04}], "moment_within_spheres_of_topmost_atoms_μB": [{"Ti": 0.38}, {"Ti": 0.08}], "their_moment_within_spheres_in_the_crystal_μB": [{"Ti": 0.48}, {"Ti": 0.24}]}, "ground_state": {"method": "r²SCAN", "program": "dft", "energy_above_hull_meV_per_atom": 0, "magnetic_order": "ferromagnetic", "kind_of_order_is_decided_in_this_method": false}, "notes_on_the_results": {"notes": ["In r²SCAN+U (U = 1.4 eV on Ti) the crystal is a metal. Here it's relaxed and cut without the U, which our slabs keep only for closed shells, or for magnets with a clear gap. The slab's d or f electrons may still have settled in other orbitals than the crystal's, which isn't checked directly.", "The remaining notes are on the crystal's structure and ground state.", "The magnetic order is undecided, since the lowest states are too close to rank with confidence."]}, "run_times": {"this_property": ["The learned potential PET-OMat, first guess at the structure, which DFT may not use (32 atoms): 10 s on 4 vCPUs (Intel Xeon).", "The learned potential PET-OMat, screening and relaxations of candidate slabs, 3 runs (at most 96 atoms): from 60 s (1 face) to 7.2 min (12 faces) on 16 vCPUs (AMD EPYC), summing to 10 min.", "r²SCAN relaxation in a fixed cell, 4 runs (spin-polarised, cell with vacuum): from 1.9 min (64 atoms, 28 k-points, 6 steps) to 6.3 min (64 atoms, 35 k-points, 8 steps) on 16 vCPUs (AMD EPYC), summing to 13 min.", "r²SCAN single point, 7 runs (spin-polarised): from 97 s (32 atoms, 616 k-points) to 5.8 min (64 atoms, 88 k-points, cell with vacuum) on 16 vCPUs (AMD EPYC), summing to 20 min.", "Together these used 11 vCPU-hours.", "These runs were for 4 cuts of its faces together."]}}